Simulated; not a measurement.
{"formula": "LaAg2Br5", "space_group": "C2/c", "property": "orbital make-up of the electronic states", "method": {"name": "r²SCAN+rVV10, with Löwdin's projections of the states", "program": "our DFT code", "known_error": "In our tests on 61 crystals, our DFT code and VASP agreed within 0.05 eV on a centre and 1 point on a share nine times in ten, but another choice of orbitals often changes a share by 10 to 60% of itself, and typically moves a centre by 0.1 eV, or by 0.3 for an early metal's d and 0.7 for a metal's p."}, "notes": ["Our DFT code projects the states on free atoms' orbitals, made orthogonal by Löwdin's method, and our own script averages over energy, so counts and shares are approximate.", "A shell's centre is the mean energy of the middle 80% of its filled states, over all its element's atoms, and its marks are the means around their 10% and 90% points. Its count includes its share of the bonds, so a formally empty shell has one too.", "Energies are from the valence-band top, and states are counted down to −12 eV, or −17 for La 5d and Br 4p. A shell may have gaps between its marks, so its centre is a mean and needn't be a level. Weight in a distant band can pull a mark far out, and the centre too.", "The shares of the highest filled and the lowest empty state are means over any states that are degenerate with them. Those within 0.3 eV can differ, since a flatter band nearby can outweigh that state.", "The rest of the states lies in shells that aren't named, such as most elements' outer s, or in no orbital, as between the atoms. At the lowest empty state it is so large that the named shells are a poor description. Most metals' empty p shells aren't projected on, so their neighbours' counts and shares take in part of that weight.", "The d shell of La is wide enough to take in part of the neighbours' states, so its weight in the filled states can be too high.", "The f shell of La is empty in the free atom, so its count is mixed in from other states, and its weight in the filled states depends much on the projection.", "r²SCAN puts the empty f levels of La too low, so their share of the lowest empty states can be too high.", "These states are calculated without spin–orbit coupling, which would split Br 4p.", "The remaining notes are on the crystal's structure and ground state.", "r²SCAN+rVV10 puts Cu's and Ag's filled d levels too high, so such a compound's gap is typically 1 to 2 eV too narrow, and can close."], "caution": "The crystal's structure or ground state is in some doubt; see the notes after the results.", "structure": {"cell": {"a": 13.67, "b": 7.312, "c": 10.566, "beta": 112.76}, "sites": [["Ag", "8f", 0.1132, 0.4545, 0.1863], ["La", "4a", 0, 0, 0], ["Br", "4e", 0, 0.8129, 0.25], ["Br", "8f", 0.0967, 0.3383, 0.4469], ["Br", "8f", 0.2115, 0.147, 0.1473]], "relaxed_in": "r²SCAN+rVV10", "starting_structure": "a calculated one from the Alexandria database"}, "values": {"filled_shells": {"Ag 4d": {"electrons_per_atom": 9.9, "centre_eV": -2.24, "lower_mark_eV": -3.6, "upper_mark_eV": -0.7}, "La 5d": {"electrons_per_atom": 1.6, "centre_eV": null, "lower_mark_eV": null, "upper_mark_eV": -1.3}, "La 4f": {"electrons_per_atom": 0.2, "centre_eV": -1.69, "lower_mark_eV": -3.1, "upper_mark_eV": -0.4}, "Br 4p": {"electrons_per_atom": 5.4, "centre_eV": -2.41, "lower_mark_eV": -3.8, "upper_mark_eV": -0.7}}, "shares_within_0.3_eV_of_the_valence_band_top_percent": {"Br 4p": 56, "Ag 4d": 40, "La 5d": 2, "La 4f": 1, "the rest": 2}, "shares_within_0.3_eV_of_the_conduction_band_bottom_percent": {"La 4f": 91, "La 5d": 4, "Br 4p": 1, "the rest": 4}, "shares_of_the_highest_filled_state_percent": {"Br 4p": 59, "Ag 4d": 39, "La 5d": 1, "the rest": 1}, "shares_of_the_lowest_empty_state_percent": {"Br 4p": 7, "La 5d": 4, "the rest": 89}}, "ground_state": {"method": "r²SCAN+rVV10", "program": "our DFT code", "energy_above_hull_meV_per_atom": 78, "magnetic_order": "none"}, "notes_on_the_results": {"notes": ["Part of La 5d lies far down, among the s bands, which pull its lower mark down to −13.8 eV, and can pull its centre too, which comes out at −3.89 eV, so neither is given as a value.", "The remaining notes are on the crystal's structure and ground state.", "The crystal's relaxation moved far from the starting structure."]}, "run_times": {"this_property": ["Our DFT code, r²SCAN+rVV10 single point with density of states (16 atoms, 48 k-points, 486-point k-mesh for the density of states): 99 s on 16 vCPUs (Intel Xeon)."]}}